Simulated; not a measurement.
{"formula": "BiCmI6", "space_group": "C2", "property": "orbital make-up of the electronic states", "method": {"name": "r²SCAN+rVV10, with Löwdin's projections of the states", "program": "our DFT code", "known_error": "In our tests on 61 crystals, our DFT code and VASP agreed within 0.05 eV on a centre and 1 point on a share nine times in ten, but another choice of orbitals often changes a share by 10 to 60% of itself, and typically moves a centre by 0.1 eV, or by 0.3 for an early metal's d and 0.7 for a metal's p."}, "notes": ["Our DFT code projects the states on free atoms' orbitals, made orthogonal by Löwdin's method, and our own script averages over energy, so counts and shares are approximate.", "A shell's centre is the mean energy of the middle 80% of its filled states, over all its element's atoms, and its marks are the means around their 10% and 90% points. Its count includes its share of the bonds, so a formally empty shell has one too.", "Energies are from the valence-band top, and states are counted down to −12 eV, or −17 for Bi 6s, Bi 6p, Cm 6d and I 5p. A shell may have gaps between its marks, so its centre is a mean and needn't be a level. Weight in a distant band can pull a mark far out, and the centre too.", "In reality the 5f states of Cm are much changed by spin–orbit coupling and by correlation, which are left out, so their figures are only a rough guide.", "The shares of the highest filled and the lowest empty state are means over any states that are degenerate with them. Those within 0.3 eV can differ, since a flatter band nearby can outweigh that state.", "The rest of the states lies in shells that aren't named, such as most elements' outer s, or in no orbital, as between the atoms. Most metals' empty p shells aren't projected on, so their neighbours' counts and shares take in part of that weight.", "The d shell of Cm is wide enough to take in part of the neighbours' states, so its weight in the filled states can be too high.", "These states are calculated without spin–orbit coupling, which would split Bi 6p and I 5p.", "The remaining notes are on the crystal's structure and ground state.", "Nearly all the compounds of Cm from which the hull is built are copies of like elements' compounds, so a missing competing phase is likelier than usual.", "Without spin–orbit coupling, the gap in r²SCAN+rVV10 of a compound of Pb, Bi or Po can be far wider than the real one, as it is in PbTe and Bi₂Te₃.", "With spin–orbit coupling a gap in r²SCAN+rVV10 is usually too narrow, so it needn't be nearer the real one than the gap without.", "r²SCAN+rVV10 can choose the wrong magnetic order, or give one to a crystal that really has none."], "caution": "The crystal's structure or ground state is in some doubt; see the notes after the results.", "structure": {"cell": {"a": 7.597, "b": 13.149, "c": 7.433, "beta": 109.73}, "sites": [["Bi", "2a", 0, 0, 0], ["Cm", "2a", 0, 0.3333, 0], ["I", "4c", 0.246, 0.1669, 0.2577], ["I", "4c", 0.2482, 0.3348, 0.7461], ["I", "4c", 0.2482, 0.9984, 0.7463]], "relaxed_in": "r²SCAN+rVV10", "starting_structure": "a guess, made by putting other elements into another crystal's structure, with its cell estimated from like compounds, by learned potentials and a fit to DFT's volumes"}, "values": {"filled_shells": {"Bi 6s": {"electrons_per_atom": 2.0, "centre_eV": -10.06, "lower_mark_eV": -12.6, "upper_mark_eV": -4.0}, "Bi 6p": {"electrons_per_atom": 2.3, "centre_eV": null, "lower_mark_eV": null, "upper_mark_eV": -2.1}, "Cm 6d": {"electrons_per_atom": 1.9, "centre_eV": null, "lower_mark_eV": null, "upper_mark_eV": -0.8}, "Cm 5f": {"electrons_per_atom": 7.2, "centre_eV": -2.59, "lower_mark_eV": -2.7, "upper_mark_eV": -2.0}, "I 5p": {"electrons_per_atom": 5.2, "centre_eV": -1.36, "lower_mark_eV": -3.0, "upper_mark_eV": -0.4}}, "shares_within_0.3_eV_of_the_valence_band_top_percent": {"I 5p": 93, "Bi 6s": 3, "Cm 5f": 2, "Cm 6d": 1, "the rest": 1}, "shares_within_0.3_eV_of_the_conduction_band_bottom_percent": {"Cm 5f": 91, "I 5p": 4, "Bi 6p": 3, "the rest": 2}, "shares_of_the_highest_filled_state_percent": {"I 5p": 95, "Cm 5f": 4, "the rest": 1}, "shares_of_the_lowest_empty_state_percent": {"Cm 5f": 74, "Bi 6p": 15, "I 5p": 7, "the rest": 4}, "other_spins_edge_below_the_valence_band_top_eV": 0.14, "other_spins_edge_above_the_conduction_band_bottom_eV": 0.3, "top_and_bottom_have_opposite_spins": true}, "ground_state": {"method": "r²SCAN+rVV10", "program": "our DFT code", "energy_above_hull_meV_per_atom": 9, "magnetic_order": "ferromagnetic", "kind_of_order_is_decided_in_this_method": false}, "notes_on_the_results": {"notes": ["Part of Bi 6p lies far down, among the s bands, which pull its lower mark down to −9.7 eV, and can pull its centre too, which comes out at −3.50 eV, so neither is given as a value.", "Part of Cm 6d lies far down, among the s bands, which pull its lower mark down to −11.6 eV, and can pull its centre too, which comes out at −2.96 eV, so neither is given as a value.", "The remaining notes are on the crystal's structure and ground state.", "The magnetic order is undecided, since the lowest states are too close to rank with confidence. The spins lie 7.4 Å or more apart and hardly couple, so they would be paramagnetic at all but the lowest temperatures.", "The gap depends on the order: in r²SCAN+rVV10 and on the same k-points, another state, with opposed spins and no net moment, has a gap that is 0.11 eV wider."]}, "run_times": {"this_property": ["Our DFT code, r²SCAN+rVV10 single point with density of states (8 atoms, 4×4×4 k-mesh, 648-point k-mesh for the density of states, spin-polarised): 98 s on 16 vCPUs (AMD EPYC)."]}}